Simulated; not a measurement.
{"formula": "La2PdSi", "space_group": "Amm2", "property": "plasma frequency and Fermi velocity", "method": {"name": "r²SCAN", "program": "The DFT code and BoltzTraP2 26.3.1", "known_error": "In our tests on 28 metals, its plasma frequencies missed the measured ones by 13% in the median and were mostly too high, most of all in the magnets Fe and FeSn, at 1.7 and 2.6 times the measured."}, "notes": ["BoltzTraP2 interpolated the bands from 808 irreducible k-points. The sums over the Fermi surface are at 300 K, without spin–orbit coupling. The plasma frequency is Drude's, unscreened. All electrons are taken to have one mean free path λ, which isn't calculated. Correlations that make electrons heavier are left out."], "caution": "The crystal's structure or ground state is in some doubt; see the notes after the results.", "structure": {"cell": {"a": 4.377, "b": 4.259, "c": 11.287}, "sites": [["La", "2a", 0, 0, 0], ["La", "2b", 0.5, 0, 0.2743], ["Pd", "2a", 0, 0, 0.7064], ["Si", "2b", 0.5, 0, 0.566]], "relaxed_in": "r²SCAN", "starting_structure": "a calculated one from the Alexandria database"}, "values": {"plasma_frequency_eV": 1.7, "rms_fermi_velocity_1e5_m_per_s": 2.36, "resistivity_times_mean_free_path_1e-16_ohm_m2": 45.1, "lowest_plasma_frequency_eV": 1.22, "highest_plasma_frequency_eV": 2.13, "resistivity_times_mean_free_path_along_best_axis_1e-16_ohm_m2": 32.3, "resistivity_times_mean_free_path_along_worst_axis_1e-16_ohm_m2": 74.0}, "ground_state": {"method": "r²SCAN", "program": "dft", "energy_above_hull_meV_per_atom": 25, "magnetic_order": "none"}, "notes_on_the_results": {"notes": ["The plasma frequency is 2.13 eV along b, 1.62 along a and 1.22 along c, with a root mean square of 1.70. On their own k-mesh, these sums have 0.52 states per eV and atom at the Fermi level.", "The resistivity times λ is 32.3 × 10⁻¹⁶ Ω m² along b, 45.3 along a and 74.0 along c, with a harmonic mean of 45.1.", "The remaining notes are on the crystal's structure and ground state.", "Learned potentials relaxed some other structures of this formula and put them higher, and DFT didn't calculate them, so one may still be lower."]}, "run_times": {"this_property": ["r²SCAN single point with band energies, 4 runs (4 atoms, 480 k-points): from 21 s (bands at 132 k-points) to 35 s (bands at 320 k-points) on 4 vCPUs (AMD EPYC), summing to 1.8 min.", "r²SCAN single point with band energies (4 atoms, 480 k-points, bands at 808 k-points): 10 s on 16 vCPUs (AMD EPYC).", "BoltzTraP2, band interpolation and Boltzmann transport, 3 runs (4 atoms, 5 bands): from 3 s (132 irreducible k-points) to 5 s (808 irreducible k-points) on 4 vCPUs (AMD EPYC), summing to 11 s.", "Together these used 10 vCPU-minutes."]}}